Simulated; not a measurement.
{"formula": "RbTl(SO4)2", "space_group": "R32", "property": "Seebeck coefficient against doping and temperature", "of": {"carriers": "electrons"}, "method": {"name": "Boltzmann equation at a constant relaxation time, on HSE06's bands with spin–orbit coupling, as our own script fitted them to its levels and r²SCAN's", "program": "The DFT code and BoltzTraP2 26.3.1", "known_error": "In our only tests with gaps over 1 eV in r²SCAN, on three oxides and TiCoSb, whose gaps reach 2.2 eV, it fell short of all 14 measured coefficients, typically by a third. Our checks add no k-points between the lines that a note describes, so a value can occasionally be off by several times what they show, above all where many bands cross near an edge, as in a supercell."}, "notes": ["Each mass is that of one parabolic band with as many electrons and the same conductivity or Seebeck coefficient.", "The values without an axis are for grains of all orientations side by side.", "While one sign of carrier conducts, the coefficient depends on how the relaxation time changes with energy, and not on its length. The second set of values has scattering in proportion to the density of states, which in doped crystals missed measurements by more, nearly always falling short, and sometimes had the wrong sign.", "The highest power factor is sought among the dopings of 10¹⁷ to 10²¹ per cm³ that give the coefficient the carriers' own sign, and leave the Fermi level within 0.5 eV of the gap.", "Doping only moves the Fermi level in the static crystal's bands, which is crude at 10²¹ per cm³. Phonon drag and polarons are left out, and whether the crystal can be so doped or so heated isn't calculated.", "The remaining notes are on the crystal's structure and ground state.", "A real form can lie above another if it is made at high pressure or temperature. DFT can also misrank two forms, as r²SCAN puts rutile above anatase, and hcp Co above bcc.", "The gap in r²SCAN is typically 20 to 30% too narrow, by our tests."], "structure": {"cell": {"a": 4.903, "c": 25.857}, "sites": [["Rb", "3a", 0, 0, 0], ["Tl", "3b", 0, 0, 0.5], ["S", "6c", 0, 0, 0.2415], ["O", "6c", 0, 0, 0.2976], ["O", "18f", 0.0052, 0.7159, 0.2219]], "relaxed_in": "r²SCAN", "starting_structure": "a calculated one from the Materials Project"}, "values": {"net_doping_per_cm3": [1e+18, 1e+19, 1e+20, 1e+21], "seebeck_coefficient_microvolt_per_K": {"300 K": [-543, -347, -164, -33], "600 K": [-644, -446, -252, -77], "900 K": [-699, -501, -304, -111]}, "seebeck_coefficient_with_scattering_by_density_of_states_microvolt_per_K": {"300 K": [-482, -285, -103, 23], "600 K": [-585, -387, -192, -18], "900 K": [-651, -452, -255, -63]}, "seebeck_coefficient_by_axis_microvolt_per_K": {"a": {"300 K": [-549, -352, -171, -40], "600 K": [-652, -454, -260, -83], "900 K": [-705, -506, -309, -116]}, "c": {"300 K": [-526, -329, -141, 18], "600 K": [-615, -417, -221, -40], "900 K": [-673, -475, -277, -84]}}, "conductivity_over_relaxation_time_1e18_per_ohm_m_s": {"300 K": [0.015, 0.15, 1.4, 6.5], "600 K": [0.0079, 0.079, 0.73, 4.1], "900 K": [0.004, 0.04, 0.38, 2.6]}, "conductivity_over_relaxation_time_by_axis_1e18_per_ohm_m_s": {"a": {"300 K": [0.017, 0.17, 1.6, 8.5], "600 K": [0.0095, 0.094, 0.88, 5.2], "900 K": [0.005, 0.049, 0.47, 3.3]}, "c": {"300 K": [0.011, 0.11, 0.96, 2.4], "600 K": [0.0048, 0.047, 0.42, 1.8], "900 K": [0.0021, 0.021, 0.2, 1.2]}}, "fermi_level_above_the_conduction_band_bottom_eV": {"300 K": [-0.1, -0.04, 0.03, 0.15], "600 K": [-0.28, -0.16, -0.04, 0.11], "900 K": [-0.5, -0.32, -0.14, 0.05]}, "conductivity_mass_in_electron_masses": {"300 K": [1.8, 1.8, 2.0, 4.3], "600 K": [3.6, 3.6, 3.9, 6.9], "900 K": [7.0, 7.0, 7.4, 11]}, "seebeck_mass_in_electron_masses": {"300 K": [1.5, 1.5, 1.5, 1.1], "600 K": [1.6, 1.6, 1.6, 1.3], "900 K": [1.6, 1.6, 1.6, 1.4]}, "highest_power_factor_over_relaxation_time_1e10_W_per_m_K2_s": {"300 K": 3.7, "600 K": 5.2, "900 K": 4.7}, "doping_at_that_power_factor_per_cm3": {"300 K": 1e+20, "600 K": 2e+20, "900 K": 4e+20}, "seebeck_coefficient_at_that_power_factor_microvolt_per_K": {"300 K": -156, "600 K": -188, "900 K": -197}, "gap_of_these_bands_eV": 3.9}, "ground_state": {"method": "r²SCAN", "program": "dft", "energy_above_hull_meV_per_atom": 13, "magnetic_order": "none"}, "notes_on_the_results": {"notes": ["The bands are r²SCAN's, corrected by a fit to HSE06's own levels at 42 k-points. Near the edges the fit misses a point that is left out of it by about 1 meV, on average.", "The bands have a gap of 3.90 eV, against a gap of 2.73 eV in r²SCAN with spin–orbit coupling.", "Within 0.3 eV of their bottom, the conduction bands have minima at Γ (one valley) and at the zone-boundary point k = (0, 0.5, 1) (3 valleys, 0.24 eV higher). Here k is in the reciprocal axes of the conventional cell. Valleys with a barrier of under 15 meV between them count as one. Where two bands cross, the interpolation can make the crossing look like a valley.", "The sums count the calculated bands' states within 1.2 eV of the band edges, with BoltzTraP2's limit on the Fermi function's argument (fd._FD_XMAX) set to 60. For the second set, our script finds the mean squared velocity at each energy in bins of 0.005 meV, on up to eight randomly shifted k-meshes.", "BoltzTraP2 interpolated the bands from 157 k-points that symmetry leaves distinct, and misses further points near the edges by about 2 meV. The crystal's lattice planes lie up to 8.6 Å apart, so each k-point near a band edge was put on a line of 16 across the zone, at right angles to those planes. As a check, the sums were repeated with lines of half as many, and with a Fourier series that is smoother from one line to the next, each time with other random shifts. That changes the given tables of Seebeck coefficients and conductivities by 1% or less, with a coefficient's size taken as at least 86 μV/K and at most 500.", "The remaining notes are on the crystal's structure and ground state.", "The crystal lies 13 meV per atom above another structure of this formula, one from OQMD in space group C2."]}, "run_times": {"this_property": ["r²SCAN+SOC single point with band energies, 3 runs (12 atoms, 50 k-points): from 10 s (bands at 8 k-points) to 33 s (bands at 35 k-points) on 16 vCPUs (Intel Xeon), summing to 60 s.", "r²SCAN+SOC single point with band energies (12 atoms, 50 k-points, bands at 3 k-points): 18 s on 4 vCPUs (Intel Xeon).", "Gaussian-process model of a hybrid's correction to the bands, 3 runs: 1 to 2 s each on 4 vCPUs (AMD EPYC), summing to 4 s.", "HSE06+SOC single point with band energies, 2 runs (12 atoms, 32 k-points, light settings): 4.2 min (bands at 15 k-points) and 6.1 min (bands at 19 k-points) on 16 vCPUs (Intel Xeon).", "r²SCAN+SOC single point with band energies (12 atoms, 50 k-points, bands at 115 k-points): 52 s on 16 vCPUs (Intel Xeon).", "BoltzTraP2, band interpolation and Boltzmann transport, 3 runs (12 atoms, 14 bands): from 32 s (157 irreducible k-points) to 39 s (93 irreducible k-points) on 4 vCPUs (AMD EPYC), summing to 1.7 min.", "BoltzTraP2, band interpolation and search for valleys (12 atoms, 14 bands, 48 irreducible k-points): 5 s on 4 vCPUs (AMD EPYC).", "Together these used 3.4 vCPU-hours."]}}